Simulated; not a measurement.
{"formula": "BaNd2CoS5", "space_group": "I4/mcm", "property": "relaxed structure and formation energy", "method": {"name": "r²SCAN", "program": "our DFT code", "known_error": "On compounds of trivalent lanthanides with 4f in the core in our tests, it missed measured volumes by 1.5% and five formation enthalpies by 0.1 eV per atom on average. Its competing phases and elements may have used any of our builds. Put on one zero, their energies agreed within 0.13 meV per atom in nine of ten, but about one magnetic run in fifty ended in another state."}, "notes": ["A learned potential took the relaxation's first steps, and DFT finished it. No distortion of lower symmetry was looked for, except any that an order of spins or orbitals brings, so the crystal may be unstable against one.", "The hull is built from a list of measured and predicted phases of these elements, in the same method. Most of those were relaxed by a learned potential and then loosely by DFT, which in a few left the potential's cell as it was.", "A label such as S1 counts that element's sites, in the structure's order.", "Our list of phases has no other structure of this formula, so none was compared.", "Nd is calculated as trivalent, with its 4f electrons held in the core, so their moment and levels are left out. Its PAW file is pslibrary's, regenerated with an added f projector that was set by agreement with VASP.", "Holding 4f in the core leaves false steps in formation energy from one lanthanide to the next. The energy above the hull mostly cancels these steps. A frozen 4f shell overstates the lanthanides' contraction. In our r²SCAN tests against measured cells, insulators' volumes were typically 2% too large with Pr or Nd and 1 to 2% too small with Dy to Tm, against 0.5% too large with Y, La or Lu.", "r²SCAN can choose the wrong magnetic order, or give one to a crystal that really has none."], "caution": "Some of these results are doubtful; see the notes after them.", "structure": {"cell": {"a": 7.869, "c": 13.562}, "sites": [["Ba", "4a", 0, 0, 0.25], ["Nd", "8h", 0.163, 0.663, 0], ["Co", "4b", 0, 0.5, 0.25], ["S", "4c", 0, 0, 0], ["S", "16l", 0.1464, 0.6464, 0.3647]], "relaxed_in": "r²SCAN", "before_relaxation": {"source": "a measured one from the Crystallography Open Database", "space_group": "I4/mcm", "cell": {"a": 7.778, "c": 13.513}, "sites": [["Ba", "4a", 0, 0, 0.25], ["Nd", "8h", 0.1622, 0.6622, 0], ["Co", "4b", 0, 0.5, 0.25], ["S", "4c", 0, 0, 0], ["S", "16l", 0.147, 0.647, 0.3655]]}}, "values": {"formation_energy_eV_per_atom": -2.001, "energy_above_hull_meV_per_atom": 5, "band_gap_eV": 1.08, "gap_is_direct": false, "least_direct_gap_eV": 1.26, "density_g_per_cm3": 5.1, "volume_Å3_per_atom": 23.33, "magnetic_order_without_4f_moments": "antiferromagnetic", "kind_of_order_is_decided_in_this_method": true, "net_moment_without_4f_moments_μB_per_formula_unit": 0.0, "dimensions_of_bonding": 3, "is_polar": false, "nearest_neighbours_Å": {"Co–S": 2.25, "Nd–S": 2.8, "Ba–S": 3.39}, "neighbours": {"Ba": "10 S at 3.39 Å", "Nd": "8 S (2 at 2.80, 2 at 2.95 and 4 at 3.05 Å) and 1 Nd at 3.63 Å", "Co": "4 S at 2.25 Å [CoS₄ tetrahedron, angles 93 to 118°]", "S1": "4 Nd at 2.95 Å and 2 Ba at 3.39 Å", "S2": "1 Co at 2.25 Å, 3 Nd (1 at 2.80 and 2 at 3.05 Å) and 2 Ba at 3.39 Å"}, "shortest_distances_of_other_pairs_Å": {"Nd–Co": 3.85, "Ba–Co": 3.93}, "lowest_mixture_of_other_formulas": [{"formula": "BaNd2S4", "space_group": "Pnma", "share_of_atoms": 0.778, "formation_energy_eV_per_atom": -2.434, "structure_is_from": "the Materials Project"}, {"formula": "CoS", "space_group": "F-43m", "share_of_atoms": 0.222, "formation_energy_eV_per_atom": -0.51, "structure_is_from": "our own calculations"}], "energy_above_that_mixture_meV_per_atom": 5}, "measured": ["Measured at an unlisted temperature: a = 7.778 Å and c = 13.513 Å (Wakeshima et al., Journal of Solid State Chemistry 174, 159, 2003; COD 1532233). The relaxed volume is 2.7% larger. In the measured cell, the relaxed fractional coordinates put every atom within 0.02 Å of its measured place.", "Measured: volume 22.99 Å³/atom (diffraction)."], "notes_on_the_results": {"notes": ["Through its 10 S, Ba shares faces with 8 Nd, edges with 4 Ba and 4 Co, and corners with 2 Ba and 8 Nd. Through its 8 S, Nd shares faces with 4 Ba and 5 Nd, edges with 2 Co, and corners with 4 Ba, 2 Nd and 2 Co. Through its 4 S, Co shares edges with 4 Ba and 4 Nd, and corners with 4 Nd.", "The formation energy is relative to bcc Ba, double hcp Nd, ferromagnetic fcc Co (lower in r²SCAN than its usual form) and orthorhombic S₈.", "The relaxed crystal is itself among the listed phases, one from the Materials Project, and the Materials Project or the COD lists a sample in its space group.", "The band gap is indirect, from a point near k = (0.29, 0.29, 0) to the zone-boundary point k = (0, 0, 1). The least direct gap lies at a point near k = (0, 0, 0.69). Here k is in the reciprocal axes of the conventional cell.", "Without a U, the gap in r²SCAN of a compound with moments on an open d shell can be several times too narrow."]}, "run_times": {"relaxation_and_ground_state": ["The learned potential PET-OMat, first guess at the structure, which DFT may not use (18 atoms): 9 s on 4 vCPUs (AMD EPYC).", "Our DFT code, r²SCAN single point, 5 runs (18 atoms): from 14 s (75 k-points, light settings) to 30 s (75 k-points, spin-polarised, light settings) on 4 vCPUs (AMD EPYC), summing to 1.8 min.", "Our DFT code, r²SCAN single point, 8 runs (spin-polarised): from 12 s (18 atoms, 5×5×5 k-mesh) to 55 s (36 atoms, 32 k-points, light settings) on 16 vCPUs (AMD EPYC), summing to 3.1 min.", "Our DFT code, r²SCAN relaxation (18 atoms, 75 k-points, spin-polarised, 6 steps): 18 s on 16 vCPUs (AMD EPYC).", "Our DFT code, r²SCAN single point with band energies, 3 runs (18 atoms, 5×5×5 k-mesh, spin-polarised): from 28 s (bands at 12 k-points) to 41 s (bands at 42 k-points) on 16 vCPUs (AMD EPYC), summing to 1.7 min.", "Together these used 89 vCPU-minutes."]}}